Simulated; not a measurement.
{"formula": "Nb3Ru", "space_group": "Cmcm", "property": "relaxed structure and formation energy", "method": {"name": "r²SCAN", "program": "dft", "known_error": "On alloys and other crystals with few anions or none in our tests, it missed measured formation enthalpies by 0.05 eV per atom and volumes by 1.5% on average. Its competing phases and elements may have used any of our builds. Put on one zero, their energies agreed within 0.13 meV per atom in nine of ten, but about one magnetic run in fifty ended in another state."}, "notes": ["A learned potential took the relaxation's first steps, and DFT finished it. No distortion of lower symmetry was looked for, except any that an order of spins or orbitals brings, so the crystal may be unstable against one.", "The hull is built from a list of measured and predicted phases of these elements, in the same method. Most of those were relaxed by a learned potential and then loosely by DFT, which in a few left the potential's cell as it was.", "In our tests the cohesive energies of 22 transition metals missed by 0.4 eV per atom on average, and a compound carries its elements' errors in proportion.", "The states at the Fermi level are averaged over about 0.1 eV.", "A label such as Nb1 counts that element's sites, in the structure's order.", "The formation energy is relative to bcc Nb and hcp Ru."], "caution": "Some of these results are doubtful; see the notes after them.", "structure": {"cell": {"a": 6.453, "b": 9.105, "c": 4.556}, "sites": [["Nb", "4c", 0, 0.1245, 0.25], ["Nb", "8g", 0.2478, 0.3754, 0.25], ["Ru", "4c", 0, 0.6254, 0.25]], "relaxed_in": "r²SCAN", "before_relaxation": {"source": "a calculated one from the Alexandria database", "space_group": "Cmcm", "cell": {"a": 6.493, "b": 9.156, "c": 4.58}, "sites": [["Nb", "4c", 0, 0.1246, 0.25], ["Nb", "8g", 0.2472, 0.3754, 0.25], ["Ru", "4c", 0, 0.6259, 0.25]]}}, "values": {"formation_energy_eV_per_atom": -0.234, "energy_above_hull_meV_per_atom": 14, "cohesive_energy_eV_per_atom": 6.63, "band_gap_eV": 0.0, "states_at_fermi_level_per_eV_per_atom": 0.59, "unenhanced_sommerfeld_coefficient_mJ_per_K2_per_mol_of_atoms": 1.4, "density_g_per_cm3": 9.42, "volume_Å3_per_atom": 16.73, "magnetic_order": "none", "dimensions_of_bonding": 3, "is_polar": false, "nearest_neighbours_Å": {"Nb–Ru": 2.78, "Nb–Nb": 2.79}, "neighbours": {"Nb1": "10 Nb (4 at 2.79, 4 at 2.80 and 2 at 3.21 Å) and 4 Ru (2 at 3.22 and 2 at 3.23 Å)", "Nb2": "4 Ru (3 at 2.78 and 1 at 2.80 Å) and 10 Nb (4 at 2.79 to 2.80 and 6 at 3.20 to 3.25 Å)", "Ru": "12 Nb (8 at 2.78 to 2.80 and 4 at 3.22 to 3.23 Å) and 2 Ru at 3.23 Å"}, "lowest_mixture_of_other_formulas": [{"formula": "Nb2Ru", "space_group": "P-3m1", "share_of_atoms": 0.5, "formation_energy_eV_per_atom": -0.275, "structure_is_from": "OQMD"}, {"formula": "Nb5Ru", "space_group": "Cmmm", "share_of_atoms": 0.5, "formation_energy_eV_per_atom": -0.174, "structure_is_from": "OQMD"}], "energy_above_that_mixture_meV_per_atom": -9}, "notes_on_the_results": {"notes": ["The crystal lies 14 meV per atom above another structure of this formula, one from OQMD in space group P4/mmm. That structure has a formation energy of −0.247 eV per atom and 16.7 Å³ per atom, and is listed with 4 atoms in its primitive cell. On its own mesh of k-points, that structure's gap is zero in r²SCAN.", "No lower state came from starting with parallel or opposed spins."]}, "run_times": {"relaxation_and_ground_state": ["The learned potential PET-MAD, first guess at the structure, which DFT may not use (8 atoms): 10 s on 4 vCPUs (Intel Xeon).", "r²SCAN single point, 8 runs (8 atoms): from 12 s (256 k-points, light settings) to 35 s (672 k-points) on 4 vCPUs (Intel Xeon), summing to 2.9 min.", "r²SCAN single point, 4 runs (16 atoms, spin-polarised, light settings): from 8 s (120 k-points) to 17 s (128 k-points) on 16 vCPUs, summing to 44 s.", "r²SCAN relaxation, 2 runs (8 atoms): 7 s (256 k-points, 6 steps) and 8 s (672 k-points, 5 steps) on 16 vCPUs (AMD EPYC).", "r²SCAN single point with band energies (8 atoms, 360 k-points, bands at 275 k-points): 6 s on 16 vCPUs (AMD EPYC).", "Together these used 29 vCPU-minutes."]}}